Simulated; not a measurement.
{"series": "On fluorinated rutile SnO₂(110), with 9.3 F per nm², one Sn atom takes one I after another", "what_changes": "their number", "about": "These values are gathered from the members' own records, and the series may have further members that aren't given here. A pair of members is compared in the methods that have both. The methods disagree on it if two put it in opposite orders, each by more than any stated margin, and it's otherwise too close to tell if one is within that margin. Signs are counted likewise. A percentage is null where the mean size is within the margin. Agreement between methods doesn't show that they're right.", "quantities": [{"quantity": "the energy of the whole removal from this site, in eV", "methods_and_checks": ["A model of a step in thermal atomic layer etching. Materials and reagents are varied systematically, so this pair needn't be a known or workable etch. Each value is the energy of its equation's right side less the left, so a large positive one is a very unfavourable step. What isn't in square brackets is a gas. Each gas is the one written molecule, though some would condense or form dimers, as those of Al and Ga do strongly. Plane-wave PAW DFT, with no zero-point terms. Learned potentials proposed the structures, r²SCAN+rVV10 converged them, and any other method is a single point on those. RPBE has no dispersion term, so can put a state that dispersion binds, as it does a large adsorbed molecule, far too high. This sort missed our check against the temperatures at which chlorosilanes and TiCl₄ begin to etch fluoride powders, which tests only an order. Over 17 cases, the energy of an atom's whole removal from one flat face in r²SCAN+rVV10 put 28 of 38 like pairs (74%) in the measured order, where the mark was 75% and chance gives 50%. Those cases rest on seven slabs, and no other ligand or sort of surface was tested. With two or more ligands on the atom, one search alone can miss a far lower form. "], "members": [{"member": "1", "note": "[surface] + HI → [vacancy] + SnF₃I + HF. Its own record lists a doubt.", "r²SCAN+rVV10": 5.21, "HSE06-D3(BJ)": 4.88, "rev-vdW-DF2": 3.93, "RPBE": 1.94, "ωB97M-V": 5.22}, {"member": "2", "note": "[surface] + 2 HI → [vacancy] + SnF₂I₂ + 2 HF. Its own record lists a doubt.", "r²SCAN+rVV10": 4.57, "HSE06-D3(BJ)": 4.1, "rev-vdW-DF2": 3.29, "RPBE": 1.32, "ωB97M-V": 4.58}, {"member": "3", "note": "[surface] + 3 HI → [vacancy] + SnFI₃ + 3 HF. Its own record lists a doubt.", "r²SCAN+rVV10": 3.99, "HSE06-D3(BJ)": 3.36, "rev-vdW-DF2": 2.7, "RPBE": 0.77, "ωB97M-V": 3.98}, {"member": "4", "note": "[surface] + 4 HI → [vacancy] + SnI₄ + 4 HF. Its own record lists a doubt.", "r²SCAN+rVV10": 3.43, "HSE06-D3(BJ)": 2.6, "rev-vdW-DF2": 2.14, "RPBE": 0.24, "ωB97M-V": 3.39}], "agreement": {"margin": 0.03, "all methods but RPBE": {"on_each_member's_sign": {"agree": 4, "disagree": 0}, "on_each_pair's_order": {"agree": 6, "disagree": 0}}, "all methods": {"on_each_member's_sign": {"agree": 4, "disagree": 0}, "on_each_pair's_order": {"agree": 6, "disagree": 0}}, "HSE06-D3(BJ) against r²SCAN+rVV10": {"on_each_member's_sign": {"agree": 4, "disagree": 0}, "on_each_pair's_order": {"agree": 6, "disagree": 0}, "mean_difference": -0.565, "mean_absolute_difference_as_percent_of_the_mean_size": 13.1, "mean_absolute_difference_in_changes_between_members_as_percent_of_their_mean_size": 28.0}, "rev-vdW-DF2 against r²SCAN+rVV10": {"on_each_member's_sign": {"agree": 4, "disagree": 0}, "on_each_pair's_order": {"agree": 6, "disagree": 0}, "mean_difference": -1.29, "mean_absolute_difference_as_percent_of_the_mean_size": 29.9, "mean_absolute_difference_in_changes_between_members_as_percent_of_their_mean_size": 0.7}, "ωB97M-V against r²SCAN+rVV10": {"on_each_member's_sign": {"agree": 4, "disagree": 0}, "on_each_pair's_order": {"agree": 6, "disagree": 0}, "mean_difference": -0.0075, "mean_absolute_difference_as_percent_of_the_mean_size": 0.4, "mean_absolute_difference_in_changes_between_members_as_percent_of_their_mean_size": 2.9}, "RPBE against r²SCAN+rVV10": {"on_each_member's_sign": {"agree": 4, "disagree": 0}, "on_each_pair's_order": {"agree": 6, "disagree": 0}, "mean_difference": -3.23, "mean_absolute_difference_as_percent_of_the_mean_size": 75.2, "mean_absolute_difference_in_changes_between_members_as_percent_of_their_mean_size": 4.6}}}, {"quantity": "the energy of the whole removal from this site by that reagent, in eV", "methods_and_checks": ["A model of a step in thermal atomic layer etching. Materials and reagents are varied systematically, so this pair needn't be a known or workable etch. Each value is the energy of its equation's right side less the left, so a large positive one is a very unfavourable step. What isn't in square brackets is a gas. Each gas is the one written molecule, though some would condense or form dimers, as those of Al and Ga do strongly. Plane-wave PAW DFT, with no zero-point terms. Learned potentials proposed the structures, r²SCAN+rVV10 converged them, and any other method is a single point on those. RPBE has no dispersion term, so can put a state that dispersion binds, as it does a large adsorbed molecule, far too high. This sort missed our check against the temperatures at which chlorosilanes and TiCl₄ begin to etch fluoride powders, which tests only an order. Over 17 cases, the energy of an atom's whole removal from one flat face in r²SCAN+rVV10 put 28 of 38 like pairs (74%) in the measured order, where the mark was 75% and chance gives 50%. Those cases rest on seven slabs, and no other ligand or sort of surface was tested. With two or more ligands on the atom, one search alone can miss a far lower form. "], "members": [{"member": "1", "note": "[surface] + SiI₄ → [vacancy] + SnF₃I + SiFI₃. Its own record lists a doubt.", "r²SCAN+rVV10": 4.63, "HSE06-D3(BJ)": 4.5, "rev-vdW-DF2": 3.43, "RPBE": 1.45, "ωB97M-V": 4.65}, {"member": "2", "note": "[surface] + 2 SiI₄ → [vacancy] + SnF₂I₂ + 2 SiFI₃. Its own record lists a doubt.", "r²SCAN+rVV10": 3.42, "HSE06-D3(BJ)": 3.36, "rev-vdW-DF2": 2.29, "RPBE": 0.35, "ωB97M-V": 3.43}, {"member": "3", "note": "[surface] + 3 SiI₄ → [vacancy] + SnFI₃ + 3 SiFI₃. Its own record lists a doubt.", "r²SCAN+rVV10": 2.27, "HSE06-D3(BJ)": 2.24, "rev-vdW-DF2": 1.2, "RPBE": -0.68, "ωB97M-V": 2.26}, {"member": "4", "note": "[surface] + 4 SiI₄ → [vacancy] + SnI₄ + 4 SiFI₃. Its own record lists a doubt.", "r²SCAN+rVV10": 1.14, "HSE06-D3(BJ)": 1.11, "rev-vdW-DF2": 0.13, "RPBE": -1.69, "ωB97M-V": 1.09}], "agreement": {"margin": 0.03, "all methods but RPBE": {"on_each_member's_sign": {"agree": 4, "disagree": 0}, "on_each_pair's_order": {"agree": 6, "disagree": 0}}, "all methods": {"on_each_member's_sign": {"agree": 2, "disagree": 2}, "on_each_pair's_order": {"agree": 6, "disagree": 0}}, "HSE06-D3(BJ) against r²SCAN+rVV10": {"on_each_member's_sign": {"agree": 4, "disagree": 0}, "on_each_pair's_order": {"agree": 6, "disagree": 0}, "mean_difference": -0.0625, "mean_absolute_difference_as_percent_of_the_mean_size": 2.2, "mean_absolute_difference_in_changes_between_members_as_percent_of_their_mean_size": 2.8}, "rev-vdW-DF2 against r²SCAN+rVV10": {"on_each_member's_sign": {"agree": 4, "disagree": 0}, "on_each_pair's_order": {"agree": 6, "disagree": 0}, "mean_difference": -1.1, "mean_absolute_difference_as_percent_of_the_mean_size": 38.5, "mean_absolute_difference_in_changes_between_members_as_percent_of_their_mean_size": 5.4}, "ωB97M-V against r²SCAN+rVV10": {"on_each_member's_sign": {"agree": 4, "disagree": 0}, "on_each_pair's_order": {"agree": 6, "disagree": 0}, "mean_difference": -0.0075, "mean_absolute_difference_as_percent_of_the_mean_size": 0.8, "mean_absolute_difference_in_changes_between_members_as_percent_of_their_mean_size": 2.0}, "RPBE against r²SCAN+rVV10": {"on_each_member's_sign": {"agree": 2, "disagree": 2}, "on_each_pair's_order": {"agree": 6, "disagree": 0}, "mean_difference": -3.01, "mean_absolute_difference_as_percent_of_the_mean_size": 105.0, "mean_absolute_difference_in_changes_between_members_as_percent_of_their_mean_size": 10.1}}}]}